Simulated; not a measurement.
{"formula": "GdCu2Si2", "space_group": "I4/mmm", "property": "magnetic ground state among collinear orders", "method": {"name": "r²SCAN", "program": "dft", "known_error": "On compounds whose moments are Gd's in our tests, it told rightly whether a magnet has a net moment or is an antiferromagnet in 74 of 88, and gave a net moment to 14 of the 68 antiferromagnets. Its competing phases and elements may have used one too. Put on one zero, their energies agreed within 0.13 meV per atom in nine of ten, but about one magnetic run in fifty ended in another state."}, "notes": ["The moments are spins alone, and a site's is that within a sphere whose radius is about 0.4 of its atom's shortest bond.", "r²SCAN can choose the wrong magnetic order in a metal."], "caution": "Some of these results are doubtful; see the notes after them.", "structure": {"cell": {"a": 3.991, "c": 9.901}, "sites": [["Gd", "2a", 0, 0, 0], ["Cu", "4d", 0, 0.5, 0.25], ["Si", "4e", 0, 0, 0.3807]], "relaxed_in": "r²SCAN", "starting_structure": "a calculated one from the Materials Project"}, "values": {"magnetic_order": "antiferromagnetic", "kind_of_order_is_decided_in_this_method": true, "net_moment_μB_per_formula_unit": 0.0, "site_moments_μB": {"Gd": [7.08, -7.08]}, "list_of_orders": [{"order": "the ground state's order (spins opposed in half of the Gd–Gd pairs at 3.99 Å, all at 5.65 Å and half at 5.69 Å)", "energy_meV_per_magnetic_atom": -6.5}, {"order": "parallel spins", "energy_meV_per_magnetic_atom": 0}, {"order": "spins opposed in none of the Gd–Gd pairs at 3.99 Å, none at 5.65 Å and all at 5.69 Å", "energy_meV_per_magnetic_atom": 0.2}, {"order": "spins opposed in all of the Gd–Gd pairs at 3.99 Å, none at 5.65 Å and half at 5.69 Å", "energy_meV_per_magnetic_atom": 0.6}]}, "measured": ["The measured magnetic order of its Gd atoms is antiferromagnetic, collinear, with k = (1/2, 0, 1/2), at low temperature (quoted by Johnston, arXiv:2005.09636, 2020).", "The measured ordered moment of its Gd atoms is 7.2 ± 0.4 μB, at 2 K (quoted by Johnston, arXiv:2005.09636, 2020).", "A real order can be non-collinear, or repeat over a longer distance than any of the few arrangements that are calculated.", "An ordered moment that is measured by neutrons includes the orbital part, and in an antiferromagnet is lowered by zero-point fluctuations of the spins, while a calculated one is the spin within a sphere."], "ground_state": {"method": "r²SCAN", "program": "dft", "energy_above_hull_meV_per_atom": 0}, "notes_on_the_results": {"notes": ["By their coarse meshes of k-points, the list's energies can be several meV off.", "Spins are opposed in half of the Gd–Gd pairs at 3.99 Å and in all at 5.64 Å. The spins form alternating (101) layers, 3.7 Å apart.", "This is the lowest state found from four collinear starts. The list's distances and energies, per Gd, are from rougher runs with fewer k-points, on the structure relaxed from parallel spins. With the two compared states relaxed and with the full k-points, this state lies 6.4 meV per Gd below parallel spins."]}}